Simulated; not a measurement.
{"formula": "KYCoBr6", "space_group": "C2", "property": "magnetic ground state among collinear orders", "method": {"name": "r²SCAN+U+rVV10 (U = 2.3 eV on Co)", "program": "dft", "known_error": "On oxides and halides with a U in our tests, it told rightly whether a magnet has a net moment or is an antiferromagnet in 158 of 184, missed measured ordered moments by 0.3 μB on average, and gave an order to 10 of 11 that really have none. Its competing phases and elements may have used any of our builds. Put on one zero, their energies agreed within 0.13 meV per atom in nine of ten, but about one magnetic run in fifty ended in another state."}, "notes": ["The moments are spins alone, and a site's is that within a sphere whose radius is about 0.4 of its atom's shortest bond.", "A label such as Br3 counts that element's sites, in the structure's order.", "The crystal's structure is within 0.1 Å of space group P312.", "In our tests on five chlorides and bromides, the gap in r²SCAN with a U was up to 1.5 eV too narrow.", "With a U, an order of the d orbitals can distort a crystal far more than it really does."], "caution": "Some of these results are doubtful; see the notes after them.", "values": {"magnetic_order": "antiferromagnetic", "kind_of_order_is_decided_in_this_method": false, "net_moment_μB_per_formula_unit": 0.0, "site_moments_μB": {"Co": [2.69, -2.69], "Br3": [0.03, -0.03], "Br2": [0.03, -0.03], "Br1": [0.03, -0.03]}, "list_of_orders": [{"order": "the ground state's order (spins opposed in half of the Co–Co pairs at 6.96 Å and half at 6.99 Å)", "energy_meV_per_magnetic_atom": -0.4}, {"order": "spins opposed in all of the Co–Co pairs at 6.96 Å and half at 6.99 Å", "energy_meV_per_magnetic_atom": -0.4}, {"order": "spins opposed in half of the Co–Co pairs at 6.96 Å and none at 6.99 Å", "energy_meV_per_magnetic_atom": -0.3}, {"order": "spins opposed in none of the Co–Co pairs at 6.96 Å and all at 6.99 Å", "energy_meV_per_magnetic_atom": -0.2}, {"order": "parallel spins", "energy_meV_per_magnetic_atom": 0}]}, "structure": {"cell": {"a": 6.964, "b": 12.114, "c": 6.955, "beta": 90.19}, "sites": [["K", "2a", 0, 0, 0], ["Y", "2b", 0, 0.6665, 0.5], ["Co", "2b", 0, 0.3337, 0.5], ["Br", "4c", 0.1275, 0.4908, 0.7256], ["Br", "4c", 0.1693, 0.1886, 0.7223], ["Br", "4c", 0.1984, 0.8206, 0.7234]], "relaxed_in": "r²SCAN+U+rVV10 (U = 2.3 eV on Co)", "starting_structure": "a calculated one from the Alexandria database"}, "ground_state": {"method": "r²SCAN+U+rVV10", "program": "dft", "energy_above_hull_meV_per_atom": 38}, "notes_on_the_results": {"notes": ["By their coarse meshes of k-points, the list's energies can be several meV off.", "The lowest orders that were compared lie within 1 meV per magnetic atom of each other, so in this method the crystal would order only below about 10 K, if at all, unless other pairs of spins couple more strongly.", "The crystal's relaxation began in space group P312 with 9 atoms in the primitive cell, and didn't keep that symmetry.", "The magnetic order is undecided, since the lowest states are too close to rank with confidence. One of them has a net moment of 3.0 μB per formula unit, and the values are for another. Spins are opposed in half of the Co–Co pairs at 6.96 Å and in half at 6.99 Å. The spins form alternating (110) layers, 6.0 Å apart. With its spins parallel, the net moment is 3.00 μB per formula unit, which counts the spin outside the spheres too.", "This is the lowest state found from seven collinear starts. The list's distances and energies, per Co, are from rougher runs with fewer k-points, on the structure relaxed from parallel spins. With the full k-points, and relaxed only where that promised a gain, this state lies 0.4 meV per Co below parallel spins. Relaxing this order promised next to no gain, so its structure is the one to which the parallel start relaxed. The gap depends on the order: in r²SCAN+U+rVV10 and on the same k-points, another state, with a net moment of 3.0 μB per formula unit, has a gap that is 0.06 eV narrower. The list leaves out further states, from −0.2 up.", "The electrons with a U may settle in several states, and this is the lowest that a search found in this cell. The orbitals with a U have less symmetry than the starting structure, and the atoms were free to follow. A run that starts from free atoms' orbitals, with high parallel spins, ends instead in a metal. That lies 105 meV per atom above the lowest state that a search of the orbitals finds, with both on a starting guess that a learned potential had relaxed and DFT hadn't."]}}